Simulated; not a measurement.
{"formula": "MnPtHfO6", "space_group": "P4_2nm", "property": "refractive index and optical absorption", "method": {"name": "r²SCAN+U by independent particles, moved to HSE06's gap, without excitons, local fields, phonons or spin–orbit coupling", "program": "dft", "known_error": "We have no test on magnets, and in our tests on 54 other crystals with direct gaps over 1.2 eV, it missed the refractive index measured below the gap by 3% on average."}, "notes": ["The onsets share the error of HSE06's gap. In our tests on 44 magnetic insulators of 3d metals, HSE06 missed the measured gap, mostly an edge of absorption, by 0.7 eV on average, and was usually too wide.", "The remaining notes are on the crystal's structure and ground state.", "In our tests on oxides, the gap in r²SCAN with a U missed measured ones by 0.5 eV on average, and was about as often too wide as too narrow.", "r²SCAN+U can choose the wrong magnetic order, or give one to a crystal that really has none."], "caution": "Some of these results are doubtful; see the notes after them.", "values": {"refractive_index_at_long_wavelengths": 2.54, "electronic_permittivity": 6.43, "refractive_index_at_589_nm": 2.72, "refractive_index_at_589_nm_by_polarisation": {"across c": 2.68, "along c": 2.82}, "birefringence_at_long_wavelengths": 0.137, "birefringence_at_589_nm": 0.139, "abbe_number": null, "onset_of_direct_absorption_at_1_per_μm_eV": 2.49, "onset_above_band_gap_eV": 0.39, "onset_of_direct_absorption_at_10_per_μm_eV": 3.09, "direct_absorption_at_589_nm_per_μm": 0, "efficiency_of_an_ideal_solar_cell_0.5_μm_thick_by_direct_absorption_percent": 10.3}, "structure": {"cell": {"a": 4.623, "c": 9.202}, "sites": [["Mn", "2a", 0, 0, 0], ["Pt", "2a", 0, 0, 0.3369], ["Hf", "2a", 0, 0, 0.6658], ["O", "4c", 0.1834, 0.1834, 0.1615], ["O", "4c", 0.1935, 0.1935, 0.8425], ["O", "4c", 0.208, 0.208, 0.5011]], "relaxed_in": "r²SCAN+U (U = 1.7 eV on Mn)", "starting_structure": "a calculated one from the Alexandria database"}, "ground_state": {"method": "r²SCAN+U", "program": "dft", "energy_above_hull_meV_per_atom": 67, "magnetic_order": "antiferromagnetic"}, "notes_on_the_results": {"notes": ["Every transition is moved up by 1.23 eV, which makes the least direct gap 2.42 eV, as in HSE06. The band gap in HSE06 is 2.11 eV, and without phonons nothing is absorbed between the two.", "The transition across r²SCAN+U's least direct gap is forbidden or nearly so: its Kane energy 2|p|²/m is under 0.01 eV. The first transition at that point whose mean Kane energy is 1 eV or more lies 1.02 eV higher.", "Some polarisation reaches 1 per μm at 2.47 eV, and at 2.57 eV all of them do, a spread of 0.10 eV. By axis, it is first reached at 2.47 eV across c and 2.57 eV along c.", "Up to 9 eV, the mean ε₂, smoothed by 0.1 eV, has a peak of 8.1 at 6.6 eV.", "The mean index rises by 0.2436 from 656 to 486 nm, for an Abbe number of 7.1, which doesn't count, since the crystal absorbs at or near those wavelengths.", "Sunlight (AM1.5G) offers 12.4 mA/cm² above the band gap of 2.11 eV, of which a film 500 nm thick on a mirror, with no reflection at its front, absorbs 6.3 by direct transitions. With only the radiative loss of a perfect absorber with that gap, a film's efficiency would be 10.3%. With so indirect a gap a real film also absorbs with a phonon's help, as silicon does, and could be far more efficient. That is as uncertain as the absorption near the edge.", "The shift exceeds the gap that it corrects, so the strength of the absorption near the edge is uncertain. Where that absorption is strong, the index is uncertain too, even at long wavelengths. In a magnet one shift for all transitions is crude, and those within an ion's own shell, which colour many such crystals, are missing. If p, d or f levels of Pt form a band edge, spin–orbit coupling mixes them, which can brighten a weak or forbidden transition, though not one that parity forbids, and can shrink the spread between polarisations.", "The order of its spins splits polarisations that the given structure makes alike, so the spread of the onsets is unsure, and the birefringence may owe something to that order."]}, "run_times": {"this_property": ["HSE06 single point with band energies (36 atoms, 45 k-points, bands at 8 k-points, spin-polarised): 4.6 min on 32 vCPUs (AMD EPYC).", "r²SCAN+U single point with independent-particle optics (36 atoms, 96 k-points, 342 bands, k·p interpolation between the k-points, spin-polarised): 4.5 min on 16 vCPUs (AMD EPYC).", "r²SCAN+U single point with independent-particle optics (36 atoms, 96 k-points, 1 k-point for the optics, 104 empty bands, spin-polarised): 2.1 min on 16 vCPUs (AMD EPYC).", "Together these used 4.2 vCPU-hours."]}}